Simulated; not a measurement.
{"formula": "AgCuInCl6", "space_group": "C2", "property": "band gap", "method": {"name": "HSE06, without phonons or spin–orbit coupling", "program": "dft", "known_error": "In our tests on 44 magnetic insulators of 3d metals, HSE06 missed the measured gap, mostly an edge of absorption, by 0.7 eV on average, and was usually too wide."}, "notes": ["The least direct gap is taken within one spin.", "HSE06's band edges were sought on its k-mesh, at points where the ground state's bands lie at or near their edges, and where its own levels pointed to a narrower gap. So a place that symmetry doesn't fix is usually taken from those bands, and is only rough.", "HSE06 with spin–orbit coupling isn't set up here for magnets.", "Spin–orbit coupling, which is left out, may change this gap.", "Coordinates of k are in the reciprocal axes of the conventional cell.", "The remaining notes are on the crystal's structure and ground state.", "r²SCAN binds monovalent Cu in halides too weakly against divalent Cu and the metal, by 0.3 to 0.5 eV for each Cu atom in our tests against measurement. So it makes the real CuCl, CuBr and CuI unstable, and halides with less Cu too stable.", "r²SCAN can choose the wrong magnetic order, or give one to a crystal that really has none."], "caution": "The crystal's structure or ground state is in some doubt; see the notes after the results.", "structure": {"cell": {"a": 6.201, "b": 11.249, "c": 5.993, "beta": 90.59}, "sites": [["Ag", "2a", 0, 0, 0], ["Cu", "2b", 0, 0.6686, 0.5], ["In", "2b", 0, 0.3384, 0.5], ["Cl", "4c", 0.155, 0.5017, 0.2633], ["Cl", "4c", 0.176, 0.8187, 0.2539], ["Cl", "4c", 0.1965, 0.1733, 0.278]], "relaxed_in": "r²SCAN", "starting_structure": "a calculated one from the Alexandria database"}, "values": {"band_gap_eV": 1.73, "gap_type": "indirect", "valence_top_at": "zone-boundary point k = (0, 0, 0.5)", "conduction_bottom_at": "near k = (0.6, 0, 0.46)", "least_direct_gap_eV": 1.99, "least_direct_gap_at": "near k = (0.28, 0.54, −0.34)", "band_gap_with_spin_orbit_eV": null, "sizes_of_the_largest_moments_within_atomic_spheres_μB": {"Cu": 0.69}}, "ground_state": {"method": "r²SCAN", "program": "dft", "energy_above_hull_meV_per_atom": 29, "band_gap_eV": 0.18, "magnetic_order": "ferromagnetic", "kind_of_order_is_decided_in_this_method": false}, "notes_on_the_results": {"notes": ["Both edges belong to the minority spin.", "The remaining notes are on the crystal's structure and ground state.", "The crystal's relaxation began in space group P312 with 9 atoms in the primitive cell, and didn't keep that symmetry.", "The magnetic order is undecided, since the lowest states are too close to rank with confidence."]}, "run_times": {"this_property": ["HSE06 single point with band energies, 3 runs (9 atoms, 32 k-points, spin-polarised): from 38 s (bands at 10 k-points) to 61 s (bands at 15 k-points) on 16 vCPUs (Intel Xeon), summing to 2.5 min."]}}